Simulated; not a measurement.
{"formula": "Ni2Si", "space_group": "Pnma", "property": "shifts of the vibrations at Γ with pressure", "method": {"name": "harmonic modes at Γ, from force constants by perturbation theory in r²SCAN, in cells with 2% less and more volume, with the shape and atoms relaxed", "program": "The DFT code, with our own scripts for the modes and their slopes", "known_error": "In our only test on a metal, Sb, the slope was nearly twice the measured one, while in 14 insulators without moments, half of 62 measured slopes, all under 10 cm⁻¹ per GPa, were met within 0.4."}, "notes": ["A Grüneisen parameter is −d ln ν/d ln V, and a slope is that times the frequency over the bulk modulus, both at zero pressure and 0 K.", "In our tests, two codes' Grüneisen parameters differed by up to 0.15 for lines above 170 cm⁻¹, and mostly by up to 0.4 for those from 90 to 150, and none under 90 was compared. For a line near 90 cm⁻¹ that pressure softens fast, they were −5.9 and −4.4.", "The k-points can move a metal's low modes far: in our tests a denser mesh raised one by half in one metal, and made a large imaginary one real in another."], "structure": {"cell": {"a": 4.935, "b": 3.698, "c": 7.006}, "sites": [["Ni", "4c", 0.042, 0.25, 0.2058], ["Ni", "4c", 0.1707, 0.25, 0.56], ["Si", "4c", 0.2102, 0.25, 0.8857]], "relaxed_in": "r²SCAN", "starting_structure": "a measured one from the Crystallography Open Database"}, "values": {"highest_mode_slope_cm-1_per_GPa": 3.4, "highest_mode_gruneisen_parameter": 1.81, "least_gruneisen_parameter_of_modes_from_50_cm-1": 0.6, "modes": [{"frequency_cm-1": 111, "symmetry": "Ag", "allowed_in": "Raman", "gruneisen_parameter": 0.9, "slope_cm-1_per_GPa": 0.5, "kinetic_energy_and_motion": "Ni 85%"}, {"frequency_cm-1": 149, "symmetry": "Ag", "allowed_in": "Raman", "gruneisen_parameter": 0.6, "slope_cm-1_per_GPa": 0.5, "kinetic_energy_and_motion": "Ni 70%, Si 30%"}, {"frequency_cm-1": 177, "symmetry": "Ag", "allowed_in": "Raman", "gruneisen_parameter": 1.81, "slope_cm-1_per_GPa": 1.5, "kinetic_energy_and_motion": "Ni 96%"}, {"frequency_cm-1": 232, "symmetry": "Ag", "allowed_in": "Raman", "gruneisen_parameter": 1.61, "slope_cm-1_per_GPa": 1.8, "kinetic_energy_and_motion": "Ni 85%, Si 15%"}, {"frequency_cm-1": 308, "symmetry": "Ag", "allowed_in": "Raman", "gruneisen_parameter": 1.89, "slope_cm-1_per_GPa": 2.8, "kinetic_energy_and_motion": "Si 57%, Ni 43%; stretches Ni–Si"}, {"frequency_cm-1": 315, "symmetry": "B2g", "allowed_in": "Raman", "gruneisen_parameter": 1.75, "slope_cm-1_per_GPa": 2.6, "kinetic_energy_and_motion": "Si 70%, Ni 30%; stretches Ni–Si"}, {"frequency_cm-1": 387, "symmetry": "Ag", "allowed_in": "Raman", "gruneisen_parameter": 1.34, "slope_cm-1_per_GPa": 2.5, "kinetic_energy_and_motion": "Si 78%, Ni 22%; stretches Ni–Si"}, {"frequency_cm-1": 391, "symmetry": "B2g", "allowed_in": "Raman", "gruneisen_parameter": 1.17, "slope_cm-1_per_GPa": 2.2, "kinetic_energy_and_motion": "Si 91%; stretches Ni–Si"}, {"frequency_cm-1": 394, "symmetry": "B3g", "allowed_in": "Raman", "gruneisen_parameter": 1.59, "slope_cm-1_per_GPa": 3.0, "kinetic_energy_and_motion": "Si 81%, Ni 19%; stretches Ni–Si"}, {"frequency_cm-1": 397, "symmetry": "B1g", "allowed_in": "Raman", "gruneisen_parameter": 1.81, "slope_cm-1_per_GPa": 3.4, "kinetic_energy_and_motion": "Si 70%, Ni 30%; stretches Ni–Si"}], "other_modes_as_cm-1_and_gruneisen_parameter": [[112, 2.4], [123, 1.3], [151, 2.2], [162, 2.3], [165, 2.0], [178, 1.84], [197, 1.04], [201, 1.7], [203, 1.37], [203, 2.17], [208, 1.73], [217, 1.42], [225, 2.47], [238, 2.24], [241, 2.48], [270, 2.76], [279, 2.25], [283, 1.82], [286, 1.87], [382, 1.29], [385, 1.58], [386, 1.61], [388, 1.31]], "bulk_modulus_GPa": 209, "percent_change_of_axes_for_1_percent_of_volume": {"a": 0.55, "b": 0.21, "c": 0.24}}, "measured": ["Measured: bulk modulus 147 GPa (Pbnm, third-order Birch-Murnaghan fit to 75 GPa, X-ray diffraction).", "Measured: bulk modulus 147 GPa (orthorhombic Pbnm, x-ray diffraction)."], "ground_state": {"method": "r²SCAN", "program": "dft", "energy_above_hull_meV_per_atom": 0, "magnetic_order": "none"}, "notes_on_the_results": {"notes": ["A separate calculation of its harmonic spectrum, by frozen waves, found no imaginary mode at its own wavevectors."]}, "run_times": {"this_property": ["r²SCAN relaxation in a fixed cell, 8 runs (12 atoms, 700 k-points): from 15 s (1 step) to 80 s (5 steps) on 16 vCPUs, summing to 5.0 min.", "r²SCAN DFPT Γ-point phonons with their ground state, 3 runs (12 atoms, 700 k-points): 15 to 25 min each on 16 vCPUs (AMD EPYC), summing to 55 min.", "Together these used 16 vCPU-hours."]}}